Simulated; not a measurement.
{"material": "amorphous Zn₄₉Ga₃₄In₁₇ oxide", "family": "amorphous oxide semiconductors", "design": {"base": "Zn", "second": "Ga", "second_percent": 34, "third": "In", "third_percent": 17, "fourth": null, "fourth_percent": 0}, "nominal_atomic_percent": {"Ga": 15.08, "In": 7.54, "O": 55.65, "Zn": 21.73}, "method": "One cell of this glass, which learned potentials quenched from the melt and DFT then relaxed. One cell's values scatter about the glass's. Springs kept the hot anions from pairing. So fast a quench leaves more disorder than a real glass has, and the composition may really crystallise or unmix. VASP then calculated the cells in r²SCAN+rVV10 at one k-point, without spin. A cell counts as relaxed if no force is over 0.15 eV/Å. A learned potential proposes how the ions follow a strain or a field, and directions in which it slides are pinned. That can leave one cell's modulus a fifth too high. The moduli are Voigt's averages, an upper bound. Neighbours are counted within 1.32 times the cation's usual distance to its three nearest anions, and their means are over the cations. The mean bond length averages each kind of bond's median. The formation energy is from the elements' crystals and molecules, whose runs had their own cutoff and k-meshes, with no correction. The electrons' responses are plain r²SCAN's. ε∞ is from our DFT code, by perturbation theory on a 3×3×3 mesh, with the cells as VASP had relaxed them. The ions' part of κ is VASP's, with Born charges from a finite field at one k-point. The spectrum is VASP's, of independent electrons on a 3×3×3 mesh, with the empty bands raised by HSE06's shift. Tauc's line is fitted where α is 30,000 to 200,000 per cm, and no gap is given where it ends well below the cells' lowest transitions. The index is at 633 nm, from our DFT code's ε∞, with that spectrum's dispersion.", "check_against_measurements": {"summary": "Against measurements on dense films and bulk glasses of oxides and oxynitrides, this method's mean error, and its root-mean-square error in a change, were: density 1% low and 5% (45 cases); Young's modulus 18% low and 21% (29 cases); index 1% high and 3% (34 cases); dielectric constant κ 3% low and 37% (76 cases); Tauc gap 13% low and 23% (31 cases, and 1 with no value). Over amorphous materials of all sorts, they were 1% high and 2% for 50 bond lengths, and 1% high and 13% for 53 coordination numbers. No formation energy or thermal conductivity was compared. Those cases had ε∞ from VASP's finite field at one k-point, so the index and κ with our DFT code's ε∞ haven't been compared with measurements.", "properties": {"density": {"bar": "met", "least_change_taken_as_resolved": "12%"}, "Young's modulus": {"bar": "missed, with an error in a change of 21% (23% among films), against a bar of 11% and 64% for predicting no change", "least_change_taken_as_resolved": "26%"}, "refractive index": {"bar": "missed, with an error in a change of 4.1% among films, against a bar of 3.5% and 19% for predicting no change", "least_change_taken_as_resolved": "7%"}, "dielectric constant κ": {"bar": "missed, with an error in a change of 37% (45% among films), against a bar of 15% and 90% for predicting no change", "least_change_taken_as_resolved": "57%"}, "mean bond length": {"bar": "missed, with an error in a change of 2.7% among films, against a bar of 2% and 22% for predicting no change", "least_change_taken_as_resolved": "4%"}, "mean coordination number": {"bar": "missed, with an error in a change of 13% (15% among films), against a bar of 10% and 69% for predicting no change", "least_change_taken_as_resolved": "17%"}}}, "atoms_in_the_cell": {"Ga": 15, "In": 7, "O": 55, "Zn": 22}, "density_g_per_cm3": 5.611, "youngs_modulus_gpa": 103.202, "mean_coordination": 4.545, "mean_bond_length_angstrom": 1.989, "formation_energy_ev_per_atom": -1.757, "static_dielectric_constant": 12.392, "refractive_index": 2.026, "bulk_modulus_gpa": 121.698, "shear_modulus_gpa": 37.979, "electronic_dielectric_constant": 3.927, "hse06_gap_between_levels_at_gamma_ev": 2.768, "failures": [], "structure_from_the_learned_potential": {"cubic_cell_side_angstrom": 10.752, "positions_angstrom": {"Ga": [[5.512, 0.962, 8.088], [4.014, 9.586, 6.029], [1.905, 5.311, 5.782], [9.003, 0.467, 0.334], [2.494, 8.6, 1.029], [8.592, 0.355, 7.746], [3.537, 6.289, 7.832], [5.888, 1.469, 3.7], [4.544, 5.807, 2.337], [0.344, 3.196, 0.239], [2.906, 1.282, 4.327], [6.751, 4.336, 4.398], [1.407, 8.26, 6.918], [0.331, 2.277, 6.839], [10.138, 7.521, 4.729]], "In": [[6.049, 7.857, 0.638], [8.459, 5.669, 10.088], [10.748, 5.191, 8.075], [9.491, 4.975, 2.679], [6.893, 3.303, 0.903], [4.618, 9.227, 3.079], [9.072, 8.344, 8.865]], "O": [[3.906, 5.142, 6.306], [0.428, 4.16, 1.838], [7.066, 4.1, 9.498], [9.594, 3.531, 7.127], [3.291, 4.585, 1.876], [7.257, 1.54, 8.075], [9.397, 10.616, 9.352], [10.532, 1.476, 0.69], [8.988, 6.316, 8.172], [5.087, 0.472, 2.398], [2.599, 7.113, 6.031], [3.694, 4.929, 9.076], [1.462, 3.948, 7.076], [7.287, 0.422, 4.378], [7.8, 9.414, 7.441], [1.173, 9.32, 2.035], [6.67, 3.678, 6.078], [5.434, 10.526, 6.702], [10.157, 4.294, 9.876], [7.425, 1.315, 0.622], [8.463, 8.413, 4.605], [0.492, 8.806, 5.387], [4.512, 7.778, 8.33], [1.817, 4.723, 4.11], [4.434, 2.457, 8.024], [0.189, 8.872, 8.165], [10.0, 0.285, 3.518], [2.682, 9.629, 7.26], [10.463, 6.867, 2.985], [1.311, 1.617, 5.276], [1.122, 1.556, 8.331], [3.291, 10.234, 4.442], [4.975, 2.596, 0.322], [4.284, 9.011, 0.942], [8.93, 9.658, 1.294], [9.738, 3.296, 4.108], [2.127, 3.222, 10.517], [1.651, 6.615, 8.288], [5.61, 5.704, 3.884], [6.715, 3.031, 3.089], [8.193, 5.537, 4.31], [9.706, 0.915, 6.383], [6.578, 8.465, 2.555], [1.972, 9.359, 10.106], [9.935, 7.343, 10.599], [5.216, 10.492, 9.471], [4.479, 2.143, 4.754], [1.983, 6.812, 0.708], [7.2, 7.782, 9.741], [8.032, 4.993, 1.263], [2.159, 1.738, 2.666], [5.289, 8.447, 5.13], [10.724, 6.075, 5.845], [3.582, 7.253, 3.061], [5.407, 5.921, 0.752]], "Zn": [[3.283, 2.698, 1.341], [2.541, 2.916, 8.617], [1.677, 5.842, 2.509], [10.3, 8.283, 1.539], [0.658, 0.421, 2.139], [0.971, 7.562, 9.837], [8.916, 1.592, 4.489], [2.928, 5.216, 0.029], [0.917, 3.099, 3.555], [6.152, 8.765, 8.36], [6.994, 9.595, 5.628], [7.079, 7.185, 3.923], [8.353, 9.844, 3.107], [5.167, 3.801, 9.437], [4.214, 6.727, 4.958], [7.72, 3.42, 7.761], [0.263, 10.631, 5.117], [4.722, 3.394, 6.287], [9.434, 4.618, 5.557], [3.572, 9.389, 9.056], [5.533, 0.61, 0.486], [0.772, 10.573, 9.001]]}}, "structure_relaxed_by_dft": {"cubic_cell_side_angstrom": 10.724, "positions_angstrom": {"Ga": [[5.497, 0.957, 8.068], [3.999, 9.532, 6.028], [1.91, 5.302, 5.771], [8.971, 0.459, 0.334], [2.484, 8.565, 1.053], [8.574, 0.36, 7.722], [3.539, 6.277, 7.815], [5.872, 1.471, 3.688], [4.537, 5.785, 2.324], [0.336, 3.181, 0.225], [2.902, 1.255, 4.311], [6.744, 4.328, 4.398], [1.401, 8.251, 6.898], [0.338, 2.273, 6.817], [10.117, 7.505, 4.715]], "In": [[6.039, 7.844, 0.629], [8.414, 5.672, 10.061], [10.722, 5.184, 8.056], [9.469, 4.952, 2.673], [6.864, 3.316, 0.903], [4.61, 9.202, 3.074], [9.044, 8.325, 8.84]], "O": [[3.909, 5.131, 6.285], [0.427, 4.138, 1.83], [7.049, 4.098, 9.481], [9.577, 3.523, 7.114], [3.282, 4.557, 1.885], [7.24, 1.544, 8.069], [9.367, 10.572, 9.33], [10.515, 1.452, 0.668], [8.959, 6.299, 8.131], [5.051, 0.47, 2.394], [2.611, 7.118, 6.012], [3.686, 4.918, 9.06], [1.472, 3.936, 7.064], [7.268, 0.421, 4.362], [7.786, 9.385, 7.414], [1.153, 9.279, 2.059], [6.658, 3.665, 6.077], [5.42, 10.505, 6.668], [10.108, 4.285, 9.846], [7.406, 1.327, 0.638], [8.445, 8.403, 4.594], [0.514, 8.794, 5.349], [4.499, 7.782, 8.297], [1.803, 4.712, 4.098], [4.412, 2.446, 8.0], [0.186, 8.843, 8.152], [9.961, 0.299, 3.483], [2.665, 9.629, 7.265], [10.444, 6.836, 2.974], [1.31, 1.628, 5.249], [1.103, 1.557, 8.33], [3.273, 10.175, 4.434], [4.964, 2.589, 0.317], [4.278, 8.987, 0.931], [8.865, 9.604, 1.272], [9.713, 3.295, 4.103], [2.124, 3.211, 10.489], [1.652, 6.596, 8.266], [5.602, 5.694, 3.874], [6.71, 3.029, 3.078], [8.183, 5.536, 4.311], [9.682, 0.911, 6.349], [6.56, 8.449, 2.545], [1.955, 9.348, 10.108], [9.903, 7.309, 10.567], [5.216, 10.448, 9.455], [4.461, 2.144, 4.741], [1.979, 6.782, 0.699], [7.185, 7.747, 9.71], [8.011, 4.998, 1.269], [2.159, 1.71, 2.647], [5.291, 8.415, 5.113], [10.716, 6.071, 5.846], [3.563, 7.241, 3.042], [5.411, 5.903, 0.74]], "Zn": [[3.283, 2.67, 1.339], [2.539, 2.909, 8.594], [1.66, 5.836, 2.505], [10.25, 8.25, 1.538], [0.663, 0.414, 2.121], [0.97, 7.543, 9.813], [8.885, 1.601, 4.474], [2.903, 5.173, 0.037], [0.92, 3.078, 3.542], [6.138, 8.752, 8.327], [6.982, 9.569, 5.609], [7.07, 7.168, 3.907], [8.31, 9.829, 3.09], [5.156, 3.796, 9.4], [4.211, 6.702, 4.943], [7.718, 3.419, 7.751], [0.25, 10.61, 5.081], [4.707, 3.38, 6.27], [9.415, 4.619, 5.554], [3.553, 9.377, 9.059], [5.521, 0.607, 0.487], [0.766, 10.551, 9.001]]}}, "run_times": ["r²SCAN response to a field in our DFT code, 4 runs (97 to 104 atoms): 26 to 30 s each on one H100."]}